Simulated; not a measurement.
{"formula": "ZrMo2", "space_group": "Fd-3m", "property": "relaxed structure and ground state", "method": {"name": "r²SCAN0", "program": "dft", "in_general": "The crystal is relaxed with density functional theory in a plane-wave PAW code, using r²SCAN0, a hybrid of r²SCAN with a quarter of exact exchange, with spin. DFT starts from a learned potential's guess (PET-MAD or PET-OMat) where that lies near the starting structure, and from the starting structure too where the guess goes far. A few collinear magnetic orders are tried wherever a moment survives, and the relaxation keeps the starting symmetry unless such an order lowers it. All this is at 0 K, for perfectly ordered crystals, without zero-point energy, spin–orbit coupling, a Hubbard U or long-range dispersion forces. Here r²SCAN relaxes each crystal first and searches its magnetic orders. r²SCAN0 then relaxes it again on a coarser k-mesh, and its energy is corrected to the usual mesh by the change that r²SCAN shows between the two. In HSE06, where we tested it, that leaves an error of about 2 meV per atom in an insulator, and up to 20 in a metal. Where both functionals give a crystal no moments and a gap of over 0.15 eV, and r²SCAN shows that the coarser mesh displaces its structure, that is corrected in the same way."}, "notes": ["r²SCAN0 began from r²SCAN's result, and ran on a coarser k-mesh. Its energy is corrected to the usual mesh by the change that r²SCAN shows between the two, which in a metal leaves it uncertain by 5 to 20 meV per atom."], "structure": {"origin_choice": 2, "cell": {"a": 7.56}, "sites": [["Zr", "8a", 0.125, 0.125, 0.125], ["Mo", "16d", 0.5, 0.5, 0.5]], "relaxed_in": "r²SCAN0", "starting_structure": "a measured one from the Crystallography Open Database", "before_relaxation": {"space_group": "Fd-3m", "origin_choice": 2, "cell": {"a": 7.587}, "sites": [["Zr", "8a", 0.125, 0.125, 0.125], ["Mo", "16d", 0.5, 0.5, 0.5]]}}, "values": {"volume_Å3_per_atom": 18.0, "density_g_per_cm3": 8.7, "formation_energy_eV_per_atom": -0.119, "band_gap_eV": 0.0, "magnetic_order": "ferromagnetic", "net_spin_moment_μB_per_formula_unit": 0.14, "largest_atomic_spin_moment_μB": 0.05}, "measured": ["Measured at an unlisted temperature: a = 7.587 Å (Rapp, Journal of the Less-Common Metals 21, 27, 1970; COD 1522745). The relaxed volume is 1.1% smaller."], "notes_on_the_results": {"notes": ["Relaxed ZrMo₂: space group Fd-3m, 6 atoms in the primitive cell, 18.00 Å³ per atom, 8.70 g/cm³", "Neighbours: Zr has 12 Mo at 3.13 Å and 4 Zr at 3.27 Å. Mo has 6 Mo at 2.67 Å and 6 Zr at 3.13 Å [icosahedron].", "Formation energy: −0.119 eV per atom, from ω-Zr (space group P6/mmm; r²SCAN0 puts this form 18 meV per atom lower than hcp Zr) and bcc Mo (space group Im-3m).", "Magnetism: ferromagnetic, with a net moment of 0.14 μB per formula unit (μ₀M = 0.031 T). The moments within atomic spheres, whose radii are about 0.4 of each atom's shortest bond and so grow with it, are Mo 0.05 μB. r²SCAN gives smaller moments or none. These came from a start with parallel high spins in r²SCAN0, which ended 2 meV per atom below its run from r²SCAN's state, before any atom moved. Opposed spins of that size weren't tried, so they may lie lower.", "r²SCAN had relaxed the crystal to 18.27 Å³ per atom.", "Band gap (r²SCAN0): none, so it is a metal."]}, "run_times": {"this_calculation": ["r²SCAN single point, 11 runs (6 atoms): from 2 s (5×5×5 k-mesh) to 24 s (7×7×7 k-mesh, spin-polarised, light settings) on 4 vCPUs, summing to 86 s.", "r²SCAN relaxation (6 atoms, 7×7×7 k-mesh, 4 steps): 15 s on 4 vCPUs (Intel Xeon 6975P-C).", "r²SCAN0 single point, 3 runs (6 atoms, 5×5×5 k-mesh): from 14 s to 48 s (spin-polarised) on 16 vCPUs (AMD EPYC), summing to 93 s.", "r²SCAN0 relaxation, 2 runs (6 atoms, 5×5×5 k-mesh, 5 steps): 50 s and 1.9 min (spin-polarised) on 16 vCPUs (AMD EPYC).", "Together these used 76 vCPU-minutes."]}}